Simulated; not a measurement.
{"material": "amorphous Si₅₂B₃₆P₁₂ oxide", "family": "silicate glasses and oxynitrides", "design": {"base": "Si", "second": "P", "second_percent": 12, "third": "B", "third_percent": 36, "fourth": null, "fourth_percent": 0, "nitrogen": 0}, "nominal_atomic_percent": {"B": 12.5, "O": 65.28, "P": 4.17, "Si": 18.06}, "method": "The learned potential PET-MAD-S 1.6 cooled 6 melts of about 100 atoms (starting temperature 4200 to 4400 K) at 110 to 120 K/ps, with its pressure corrected to DFT's, to 45% of their starting temperature, and then to 300 K in a few ps. r²SCAN+rVV10 then relaxed each glass's atoms and volume at 0 K. Springs kept the hot anions from pairing. So fast a quench leaves more disorder than a real glass has, and the composition may really crystallise or unmix. VASP then calculated the cells in r²SCAN+rVV10 at one k-point, without spin. A cell counts as relaxed if no force is over 0.15 eV/Å. A learned potential proposes how the ions follow a strain or a field, and directions in which it slides are pinned. That can leave one cell's modulus a fifth too high. The moduli are Voigt's averages, an upper bound. Neighbours are counted within 1.32 times the cation's usual distance to its three nearest anions, and their means are over the cations. The mean bond length averages each kind of bond's median. The formation energy is from the elements' crystals and molecules, whose runs had their own cutoff and k-meshes, with no correction. The electrons' responses are plain r²SCAN's. The spectrum is of independent electrons on a finer mesh, with the empty bands raised by HSE06's shift. Tauc's line is fitted where α is 30,000 to 200,000 per cm, and no gap is given where it ends well below the cells' lowest transitions. The index is at 633 nm, from ε∞ in a finite field, with that spectrum's dispersion.", "check_against_measurements": {"summary": "Against measurements on dense films and bulk glasses of oxides and oxynitrides, this method's mean error, and its root-mean-square error in a change, were: density 1% low and 5% (45 cases); Young's modulus 18% low and 21% (29 cases); index 1% high and 3% (34 cases); dielectric constant κ 3% low and 37% (76 cases); Tauc gap 13% low and 23% (31 cases, and 1 with no value). Over amorphous materials of all sorts, they were 1% high and 2% for 50 bond lengths, and 1% high and 13% for 53 coordination numbers. No formation energy or thermal conductivity was compared.", "properties": {"density": {"bar": "met", "least_change_taken_as_resolved": "12%"}, "Young's modulus": {"bar": "missed, with an error in a change of 21% (23% among films), against a bar of 11% and 64% for predicting no change", "least_change_taken_as_resolved": "26%"}, "refractive index": {"bar": "missed, with an error in a change of 4.1% among films, against a bar of 3.5% and 19% for predicting no change", "least_change_taken_as_resolved": "7%"}, "dielectric constant κ": {"bar": "missed, with an error in a change of 37% (45% among films), against a bar of 15% and 90% for predicting no change", "least_change_taken_as_resolved": "57%"}, "Tauc gap": {"bar": "missed, with an error in a change of 23%, against a bar of 9% and 39% for predicting no change", "least_change_taken_as_resolved": "26%"}, "mean bond length": {"bar": "missed, with an error in a change of 2.7% among films, against a bar of 2% and 22% for predicting no change", "least_change_taken_as_resolved": "4%"}, "mean coordination number": {"bar": "missed, with an error in a change of 13% (15% among films), against a bar of 10% and 69% for predicting no change", "least_change_taken_as_resolved": "17%"}}}, "density_g_per_cm3": {"mean": 2.205, "standard_error": 0.015, "cells": 6}, "youngs_modulus_gpa": {"mean": 48.707, "standard_error": 2.8, "cells": 6}, "refractive_index": {"mean": 1.481, "standard_error": 0.004, "cells": 4}, "static_dielectric_constant": {"mean": 3.996, "standard_error": 0.105, "cells": 4}, "tauc_gap_ev": {"mean": 7.871, "standard_error": 0.057, "cells": 4}, "mean_coordination": {"mean": 3.683, "standard_error": 0.007, "cells": 6}, "mean_bond_length_angstrom": {"mean": 1.533, "standard_error": 0.002, "cells": 6}, "formation_energy_ev_per_atom": {"mean": -2.727, "standard_error": 0.006, "cells": 6}, "reuss_lower_bound_on_youngs_modulus_gpa": 42.299, "neighbours": {"B": {"O": {"number": 3.08, "median_distance_angstrom": 1.37}}, "O": {"B": {"number": 0.591, "median_distance_angstrom": 1.37}, "P": {"number": 0.256, "median_distance_angstrom": 1.545}, "Si": {"number": 1.113, "median_distance_angstrom": 1.618}}, "P": {"O": {"number": 4.0, "median_distance_angstrom": 1.545}}, "Si": {"O": {"number": 4.028, "median_distance_angstrom": 1.618}}}, "spectrum": {"note": "Near and below the gap it includes the defect states that so fast a quench leaves.", "photon_energy_ev": [6.9, 7.4, 7.9, 8.4, 8.9, 9.4, 9.9, 10.4, 10.9], "epsilon_2": [0.005, 0.016, 0.036, 0.109, 0.267, 0.586, 1.086, 1.471, 1.754]}, "notes_on_the_results": {"remarks": ["HSE06's highest filled and lowest empty levels at Γ, which may be a defect's, lie 6.74, 6.77, 6.93, 6.40 eV apart in the cells. It puts the six levels on each side of the gap 1.13 eV further apart, on average, than r²SCAN does.", "Tauc's line is fitted to the cells' mean r²SCAN spectrum of independent electrons, raised by that much, where α is 30,000 to 200,000 cm⁻¹. α first reaches 10,000 cm⁻¹ at 8.05 eV and 100,000 cm⁻¹ at 9.10 eV.", "The cells' own indices are 1.481, 1.473, 1.490, 1.477, and those cells' mean density is 2.202 g/cm³."]}, "run_times": ["melt and quench on the learned potential PET-MAD-S 1.6 (with VASP's single points, to correct its pressure), 6 runs (98 to 104 atoms): 3,946 to 10,470 s each on 4 vCPUs (AMD EPYC, Intel Xeon).", "r²SCAN+rVV10 relaxation in VASP, 6 runs (98 to 104 atoms): 273 to 914 s each on 16 vCPUs (AMD EPYC, Intel Xeon).", "r²SCAN response to a field in VASP, 4 runs (98 to 104 atoms): 724 to 1,487 s each on 16 vCPUs (AMD EPYC, Intel Xeon).", "r²SCAN+rVV10 force constants in VASP, 4 runs (98 to 104 atoms): 403 to 1,059 s each on 16 vCPUs (AMD EPYC, Intel Xeon).", "r²SCAN+rVV10 elastic constants in VASP, 6 runs (98 to 104 atoms): 632 to 1,538 s each on 16 vCPUs (AMD EPYC).", "HSE06 levels in VASP, 4 runs (98 to 104 atoms): 99 to 152 s each on 16 vCPUs (AMD EPYC, Intel Xeon).", "r²SCAN optical spectrum in VASP, 4 runs (98 to 104 atoms): 351 to 702 s each on 16 vCPUs (AMD EPYC, Intel Xeon).", "r²SCAN response to a field in VASP (again, by damped steps, as the Born charges had missed their sum rule), 2 runs (98 atoms): 2,031 to 2,431 s each on 16 vCPUs (AMD EPYC)."]}